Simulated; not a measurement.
{"formula": "Gd(SeO4)Cl", "space_group": "C2/m", "property": "Bader charges", "method": {"name": "r²SCAN, with Bader's analysis of the density", "program": "our DFT code", "known_error": "In our tests on over 100 crystals, our DFT code's and VASP's mean charges of an element differed by 0.01 e in the median, and by about 0.3 e at most, in perchlorates, where our DFT code's match a calculation with all the electrons."}, "notes": ["Sites are numbered by element in the order of the structure's list, and are given only where an element's atoms differ by 0.05 e or more.", "A Bader charge is not an oxidation state: in a salt it's usually smaller, and in an alloy it also counts how the atoms share the space.", "Our own script averages the atoms' charges, and gives any maximum of the density on a bond between two like atoms of a non-metal or metalloid to those atoms.", "The remaining notes are on the crystal's structure and ground state.", "The gap in r²SCAN is typically 20 to 30% too narrow, by our tests.", "r²SCAN can choose the wrong magnetic order, or give one to a crystal that really has none."], "caution": "The crystal's structure or ground state is in some doubt; see the notes after the results.", "values": {"mean_charges_e": {"Gd": 2.27, "Se": 3.06, "Cl": -0.71, "O": -1.16}, "charges_of_unlike_sites_e": {"O1": -1.13, "O2": -1.13, "O3": -1.18}, "mean_basin_volumes_Å3": {"Gd": 14.5, "Se": 8.2, "Cl": 29.2, "O": 15.6}}, "structure": {"cell": {"a": 9.983, "b": 7.155, "c": 6.672, "beta": 104.46}, "sites": [["Gd", "4i", 0.2233, 0, 0.1293], ["Se", "4i", 0.364, 0, 0.7318], ["Cl", "4i", 0.0214, 0, 0.7647], ["O", "4i", 0.2777, 0, 0.492], ["O", "4i", 0.4706, 0, 0.2422], ["O", "8j", 0.1856, 0.3235, 0.14]], "relaxed_in": "r²SCAN", "starting_structure": "a calculated one from the Open Quantum Materials Database"}, "ground_state": {"method": "r²SCAN", "program": "our DFT code", "energy_above_hull_meV_per_atom": 0, "magnetic_order": "ferromagnetic", "kind_of_order_is_decided_in_this_method": false}, "notes_on_the_results": {"notes": ["The remaining notes are on the crystal's structure and ground state.", "The magnetic order is undecided, since the lowest states are too close to rank with confidence.", "The gap depends on the order: in r²SCAN and on the same k-points, another state, with opposed spins and no net moment, has a gap that is 0.10 eV wider."]}, "run_times": {"this_property": ["Our DFT code, r²SCAN single point with Bader charges (14 atoms, 180 k-points, spin-polarised): 47 s on 16 vCPUs (Intel Xeon)."]}}